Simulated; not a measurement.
{"formula": "KFeF3", "space_group": "Cmmm", "property": "magnetic ground state among collinear orders", "method": {"name": "r²SCAN+U (U = 2.5 eV on Fe)", "program": "dft", "known_error": "On oxides and halides with a U in our tests, it told rightly whether a magnet has a net moment or is an antiferromagnet in 158 of 184, missed measured ordered moments by 0.3 μB on average, and gave an order to 10 of 11 that really have none. Its competing phases and elements may have used one too. Put on one zero, their energies agreed within 0.13 meV per atom in nine of ten, but about one magnetic run in fifty ended in another state."}, "notes": ["The moments are spins alone, and a site's is that within a sphere whose radius is about 0.4 of its atom's shortest bond.", "In our tests on five chlorides and bromides, the gap in r²SCAN with a U was up to 1.5 eV too narrow. We have tested no fluoride, whose gap may be several eV too narrow.", "With a U, an order of the d orbitals can distort a crystal far more than it really does."], "caution": "Some of these results are doubtful; see the notes after them.", "values": {"magnetic_order": "antiferromagnetic", "kind_of_order_is_decided_in_this_method": true, "net_moment_μB_per_formula_unit": 0.0, "site_moments_μB": {"Fe": [3.46, -3.46]}, "list_of_orders": [{"order": "the ground state's order (spins opposed in all of the Fe–Fe pairs at 4.10 Å, all at 4.18 Å and none at 5.68 Å)", "energy_meV_per_magnetic_atom": -43}, {"order": "spins opposed in all of the Fe–Fe pairs at 4.10 Å, none at 4.18 Å and none at 5.68 Å", "energy_meV_per_magnetic_atom": -30}, {"order": "spins opposed in half of the Fe–Fe pairs at 4.10 Å, all at 4.18 Å and all at 5.68 Å", "energy_meV_per_magnetic_atom": -29}, {"order": "spins opposed in half of the Fe–Fe pairs at 4.10 Å, all at 4.18 Å and none at 5.68 Å", "energy_meV_per_magnetic_atom": -29}, {"order": "parallel spins", "energy_meV_per_magnetic_atom": 0}]}, "structure": {"cell": {"a": 5.673, "b": 5.9, "c": 4.172}, "sites": [["K", "2a", 0, 0, 0], ["Fe", "2c", 0.5, 0, 0.5], ["F", "2b", 0.5, 0, 0], ["F", "4f", 0.25, 0.25, 0.5]], "relaxed_in": "r²SCAN+U (U = 2.5 eV on Fe)", "starting_structure": "a measured one from the Crystallography Open Database"}, "measured": ["The measured magnetic order is antiferromagnetic, in a G-type pattern, at low temperature (quoted by Bernal et al., arXiv:2006.12891, 2020).", "The measured ordered moment of its Fe atoms is 4.42 μB (quoted by Bernal et al., arXiv:2006.12891, 2020).", "A real order can be non-collinear, or repeat over a longer distance than any of the few arrangements that are calculated.", "An ordered moment that is measured by neutrons includes the orbital part, and in an antiferromagnet is lowered by zero-point fluctuations of the spins, while a calculated one is the spin within a sphere."], "ground_state": {"method": "r²SCAN+U", "program": "dft", "energy_above_hull_meV_per_atom": 0}, "notes_on_the_results": {"notes": ["By their coarse meshes of k-points, the list's energies can be several meV off.", "The crystal's relaxation began in space group Pm-3m with 5 atoms in the primitive cell, and didn't keep that symmetry.", "Spins are opposed in all of the Fe–Fe pairs at 4.09 Å and in all at 4.17 Å. The pairs that F bridges at over 140° are Fe–F–Fe at 4.09 Å (180°) and 4.17 Å (180°), all opposed.", "This is the lowest state found from eight collinear starts. The list's distances and energies, per Fe, are from rougher runs with fewer k-points, on the structure relaxed from parallel spins. With the two compared states relaxed and with the full k-points, this state lies 43 meV per Fe below parallel spins. The list leaves out further states, from −15.6 up.", "The electrons with a U may settle in several states, and this is the lowest that a search found in this cell. The orbitals with a U have less symmetry than the starting structure, and the atoms were free to follow. A run that starts from free atoms' orbitals, with high parallel spins, ends instead in a metal. That lies 203 meV per atom above the lowest state that a search of the orbitals finds, with both on a starting guess that a learned potential had relaxed and DFT hadn't."]}}